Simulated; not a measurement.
{"formula": "LaRhPF", "space_group": "P4/nmm", "property": "orbital make-up of the electronic states", "method": {"name": "r²SCAN, with Löwdin's projections of the states", "program": "our DFT code", "known_error": "In our tests on 61 crystals, our DFT code and VASP agreed within 0.05 eV on a centre and 1 point on a share nine times in ten, but another choice of orbitals often changes a share by 10 to 60% of itself, and typically moves a centre by 0.1 eV, or by 0.3 for an early metal's d and 0.7 for a metal's p."}, "notes": ["Our DFT code projects the states on free atoms' orbitals, made orthogonal by Löwdin's method, and our own script averages over energy, so counts and shares are approximate.", "A shell's centre is the mean energy of the middle 80% of its filled states, over all its element's atoms, and its marks are the means around their 10% and 90% points. Its count includes its share of the bonds, so a formally empty shell has one too.", "What a shell has below the lowest energy that is counted, as in the 2s bands of N, O and F, is left out, so its count can be short.", "Energies are from the Fermi level, and states are counted down to −12 eV. A shell may have gaps between its marks, so its centre is a mean and needn't be a level. Weight in a distant band can pull a mark far out, and the centre too.", "Densities of states are of both spins, and are converged to about 5%, except beside narrow peaks and in dips. Those at the Fermi level are averaged over about 0.1 eV, so beside a steep edge they take in its tail.", "The rest of the states lies in shells that aren't named, such as most elements' outer s, or in no orbital, as between the atoms. Most metals' empty p shells aren't projected on, so their neighbours' counts and shares take in part of that weight.", "The d shell of La is wide enough to take in part of the neighbours' states, so its weight in the filled states and at the Fermi level can be too high.", "The f shell of La is empty in the free atom, so its count is mixed in from other states, and its weight in the filled states and at the Fermi level depends much on the projection."], "structure": {"origin_choice": 2, "cell": {"a": 3.924, "c": 8.767}, "sites": [["La", "2c", 0.25, 0.25, 0.3106], ["Rh", "2a", 0.75, 0.25, 0], ["P", "2c", 0.25, 0.25, 0.8457], ["F", "2b", 0.75, 0.25, 0.5]], "relaxed_in": "r²SCAN", "starting_structure": "a calculated one from the Alexandria database"}, "values": {"filled_shells": {"La 5d": {"electrons_per_atom": 1.7, "centre_eV": -3.86, "lower_mark_eV": -8.9, "upper_mark_eV": -0.4}, "La 4f": {"electrons_per_atom": 0.2, "centre_eV": -2.88, "lower_mark_eV": -7.6, "upper_mark_eV": -0.3}, "Rh 4d": {"electrons_per_atom": 8.2, "centre_eV": -3.72, "lower_mark_eV": -6.1, "upper_mark_eV": -1.6}, "P 3p": {"electrons_per_atom": 3.5, "centre_eV": -4.5, "lower_mark_eV": -6.3, "upper_mark_eV": -1.4}, "F 2p": {"electrons_per_atom": 5.5, "centre_eV": -7.39, "lower_mark_eV": -8.0, "upper_mark_eV": -6.5}}, "states_at_the_fermi_level_per_eV_per_atom": 0.24, "mean_states_per_eV_per_atom_in_ranges_from_the_fermi_level": {"−1.5 to 0 eV": 0.32, "−0.3 to 0 eV": 0.31, "0 to 0.3 eV": 0.55, "0 to 1.5 eV": 0.38}, "shares_at_the_fermi_level_percent": {"Rh 4d": 41, "La 5d": 26, "P 3p": 19, "La 4f": 7, "F 2p": 1, "the rest": 5}, "states_at_the_fermi_level_per_eV_per_atom_of_its_element": {"La 5d": 0.26, "La 4f": 0.072, "Rh 4d": 0.4, "P 3p": 0.19, "F 2p": 0.01}}, "ground_state": {"method": "r²SCAN", "program": "our DFT code", "energy_above_hull_meV_per_atom": 28, "magnetic_order": "none"}, "notes_on_the_results": {"notes": ["Within 1.5 eV of the Fermi level the density of states, per eV and atom and averaged over about 0.1 eV, is highest (1.11) at +0.45 eV. It stays above half of that from +0.12 to +0.58 eV. Within 1.5 eV of the Fermi level it is lowest (0.050) at +1.00 eV."]}, "run_times": {"this_property": ["Our DFT code, r²SCAN single point with density of states (8 atoms, 324 k-points, 2,312-point k-mesh for the density of states): 11 s on 16 vCPUs (AMD EPYC)."]}}